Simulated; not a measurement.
{"material": "amorphous SiO₂/largely crystalline HfO₂ with an oxide layer of 50% Be and 50% Mg, at 10.9×10¹⁴ cations/cm²", "family": "thinner and thicker dipole layers between amorphous silica and largely crystalline hafnia", "design": {"dopant": "Be", "codopant": "Mg", "share": 50, "cations": 12}, "added_cations_1e14_per_cm2": {"Be": 5.44, "Mg": 5.44}, "method": "Learned potentials made this structure. NEP89 quenched the two films, and PET-MAD relaxed them, and then, with every mass set to 25 u, melted the middle of the stack at 5000 K, held it at 3200 K for 4.5 ps, cooled it to 1400 K in 9 ps and then to 100 K, and relaxed it. r²SCAN at 500 eV (PAW, Γ point, dipole correction) then relaxed it for up to 12 steps, towards 0.12 eV/Å. Atoms tagged 0 stayed where the potentials put them, and those tagged 2 moved as one body. The undoped stacks' and crystalline oxides' values were calculated beforehand in the DFT code, with the same PAW files. A threshold shift is the vacuum step of a blank, which is the same stack with a layer of HfO₂, less this stack's. The blank's layer has as many cations as this one. What HSE06 adds to the blank is taken from a blank with eight. No cell was tested for whether bonds still join the silica to the hafnia.", "check_against_measurements": "At this dose the method failed its check. With La, Al and Y, mean shifts from the blank were 0.37 V off, where predicting no shift gives 0.29, though the three came out in the measured order. From the stack with no layer, which wasn't the check's zero, they were 0.20 V off. The measured values were interpolated or scaled from other doses, and the other elements and quantities are unchecked at this one. No measured shift was compared for Be. Measured with Mg alone, in other stacks: −0.2 V (Ritzenthaler et al., ICICDT 2015) and −0.5 V (Sato et al., VLSI Symposium 2008), both at unknown doses.", "limits": "There is no silicon channel, gate metal or fixed charge, and the layer was put at the interface by hand. The potentials have no explicit long-range electrostatics. PET-MAD's energies favour large dipoles more than r²SCAN's do, so it probably exaggerates differences between layers. The slab's free faces can set its gap. The melt's height is fixed by an assumed volume for each oxide, which the added thickness mostly repeats.", "note": "This is one small glass. Its step scatters from glass to glass by 0.6 to 1.2 V, depending on the layer, so only the mean of many is a prediction. A state's shares are as the DFT code divides it among the atoms, and another division would give other shares.", "zero_of_the_shifts": "The blank only adds HfO₂ to HfO₂, which should shift nothing, yet its vacuum step lies 0.41 ± 0.05 V from that of the stack with no layer, for an unknown cause. So the zero of these shifts is unsure by about that much, and those from the blank were mostly more negative than the measured ones. This layer's mean shift is negative from the blank and positive from the stack with no layer, so the calculation doesn't show which way it moves a threshold.", "threshold_shift_of_all_cells_V": {"mean": -0.399, "standard_error": 0.084, "cells": 128, "mean_from_the_stack_with_no_layer": 0.011}, "r2SCAN": {"vacuum_step_hafnia_less_silica_eV": -0.75, "slab_gap_eV": 4.231, "highest_filled_state_shares": {"Si": 0.0, "O": 0.9, "Hf": 0.01, "Mg": 0.0, "Be": 0.08}, "lowest_empty_state_shares": {"Si": 0.04, "O": 0.47, "Hf": 0.43, "Mg": 0.05, "Be": 0.02}, "threshold_shift_V": -1.478, "largest_force_left_eV_per_angstrom": 0.046, "dopants": {"Be": {"effective_coordination_number": 3.26, "oxygen_bond_angstrom": 1.592, "share_of_its_oxygens_on_Si": 0.4, "share_of_its_oxygens_on_Hf": 0.6}, "Mg": {"effective_coordination_number": 4.04, "oxygen_bond_angstrom": 2.01, "share_of_its_oxygens_on_Si": 0.55, "share_of_its_oxygens_on_Hf": 0.5}}, "Si_O_Si_bridges": 40, "oxygens_on_one_Si": 16, "O_O_bonds": 0}, "structure_from_the_learned_potentials": {"cell_angstrom": [10.5, 10.5, 29.0], "elements": "Si O O O O O O Si O Si O O Si O Si Si O O O O O O O Si O Si Si Si O Si O O Si O Si O O O Si Si O O O O O O Si Si O O O O O O Si Si O O O O O Si Si O O O O Si O Si O Si O Hf Hf O Hf Hf Hf O O Hf Hf O O Hf Hf O Hf O O O O O O O Hf O Hf Hf O O O Hf O O O O O O Hf O O Hf O O O Hf O O O Hf O O O Hf O Hf O O O O O O O Hf Hf O Hf Hf O O O O O O O Mg Be Be O O Be Mg O Be O Be O Mg Mg O O Mg Be O Mg O", "tags": "000101010101000101100110101010011100000101101001111000110010110010111110122221212221221211212122211112212211221111111222222112211121212112212111111111111111111111111111", "positions_angstrom": [[4.192, 7.309, 6.613], [10.113, 2.678, 7.289], [5.676, 0.878, 5.491], [4.15, 4.742, 12.576], [7.445, 2.252, 6.996], [1.895, 3.402, 13.284], [2.158, 2.069, 6.767], [4.1, 7.666, 15.212], [2.629, 6.923, 6.385], [4.618, 0.785, 13.638], [1.363, 6.406, 8.714], [2.374, 5.871, 11.036], [7.486, 5.762, 8.947], [6.693, 7.176, 8.834], [5.198, 10.013, 6.31], [8.381, 0.284, 10.163], [8.448, 8.192, 6.746], [7.809, 5.289, 10.471], [10.366, 5.893, 10.77], [10.499, 6.681, 6.346], [5.989, 3.708, 5.623], [3.562, 3.451, 10.493], [1.23, 8.281, 10.54], [3.377, 1.341, 7.563], [9.039, 9.116, 13.567], [1.363, 6.176, 7.086], [6.562, 0.925, 16.109], [5.959, 2.256, 6.373], [2.948, 8.123, 14.135], [1.162, 3.162, 7.449], [6.44, 9.789, 7.331], [1.496, 5.113, 15.34], [1.193, 6.723, 10.282], [9.585, 0.085, 11.315], [8.837, 1.728, 7.594], [5.156, 6.067, 6.254], [8.263, 9.516, 9.149], [6.666, 4.734, 7.993], [5.213, 7.354, 9.451], [9.045, 5.448, 11.55], [4.788, 8.552, 5.707], [4.941, 10.158, 12.531], [4.819, 5.96, 10.231], [4.737, 2.256, 7.473], [6.969, 0.23, 10.976], [1.644, 3.34, 9.005], [6.424, 5.077, 6.399], [6.007, 9.51, 11.516], [5.8, 1.069, 14.685], [3.283, 0.258, 14.437], [7.669, 2.134, 16.318], [8.926, 6.031, 8.264], [8.643, 1.626, 9.201], [3.774, 10.405, 6.979], [3.727, 5.017, 11.027], [8.023, 7.883, 13.299], [4.245, 7.67, 8.211], [7.83, 5.786, 5.898], [5.197, 8.684, 10.387], [1.404, 4.589, 6.762], [8.77, 6.654, 12.612], [9.954, 10.301, 12.973], [8.938, 6.659, 6.753], [8.978, 0.225, 6.981], [1.029, 9.892, 12.927], [2.813, 1.052, 9.06], [9.264, 4.093, 12.451], [2.407, 2.376, 10.034], [1.452, 1.672, 11.122], [3.53, 3.476, 13.396], [6.872, 8.408, 12.307], [8.029, 9.513, 7.539], [4.214, 9.611, 19.772], [9.484, 1.601, 23.082], [4.236, 9.435, 21.981], [0.737, 7.996, 23.506], [5.985, 1.6, 23.083], [9.736, 1.853, 15.86], [9.484, 6.851, 23.081], [8.929, 5.171, 17.664], [2.486, 8.318, 21.689], [7.734, 9.438, 21.985], [2.485, 6.848, 23.078], [4.215, 4.49, 19.936], [0.732, 5.555, 23.448], [0.735, 4.184, 21.98], [9.319, 6.099, 19.377], [7.73, 5.557, 23.455], [2.587, 0.552, 19.413], [0.587, 9.677, 19.677], [7.736, 2.75, 23.508], [4.366, 1.613, 19.7], [5.985, 3.07, 21.693], [0.714, 6.95, 18.838], [7.736, 7.999, 23.509], [4.234, 7.996, 23.507], [7.734, 4.187, 21.983], [1.208, 2.174, 15.601], [7.137, 8.22, 16.58], [6.008, 0.489, 19.356], [5.046, 8.78, 15.93], [2.485, 3.068, 21.688], [4.233, 2.747, 23.507], [4.332, 8.388, 18.046], [7.73, 0.308, 23.457], [9.473, 0.348, 21.498], [2.828, 4.57, 17.813], [7.336, 7.369, 14.699], [0.737, 2.746, 23.506], [2.48, 0.344, 21.496], [2.374, 5.643, 19.334], [3.152, 7.192, 16.508], [10.463, 7.291, 16.113], [2.386, 0.664, 16.214], [1.262, 9.604, 15.581], [6.262, 9.134, 18.32], [5.926, 4.09, 17.98], [0.736, 9.434, 21.98], [9.484, 8.322, 21.693], [5.98, 0.347, 21.497], [0.732, 0.305, 23.45], [4.235, 4.185, 21.98], [2.482, 5.593, 21.496], [7.928, 9.794, 19.919], [5.533, 1.022, 17.352], [5.985, 6.848, 23.082], [5.979, 5.596, 21.495], [5.87, 5.685, 19.309], [0.81, 1.755, 19.712], [10.073, 0.131, 17.356], [4.235, 0.305, 23.453], [9.853, 2.677, 17.881], [5.986, 8.321, 21.694], [2.56, 9.645, 17.781], [9.473, 5.597, 21.496], [7.814, 3.427, 18.055], [9.631, 0.649, 19.334], [9.485, 3.072, 21.693], [2.485, 1.598, 23.08], [0.342, 8.672, 17.478], [4.235, 5.554, 23.451], [4.013, 6.916, 19.306], [7.778, 4.489, 19.836], [0.623, 4.432, 19.747], [5.923, 6.844, 17.549], [7.486, 10.097, 16.027], [9.763, 1.208, 13.763], [1.339, 10.111, 10.956], [0.433, 3.065, 18.989], [1.808, 3.626, 14.911], [2.722, 1.768, 17.805], [7.196, 4.758, 14.222], [8.515, 4.159, 13.95], [3.446, 5.162, 16.092], [9.507, 3.675, 15.092], [7.664, 8.489, 19.128], [7.697, 1.71, 19.173], [6.367, 5.907, 14.534], [3.576, 3.534, 15.021], [0.279, 2.705, 12.531], [4.142, 3.117, 18.409], [7.554, 7.033, 19.745], [8.769, 8.179, 17.908], [10.184, 5.285, 16.136], [2.076, 9.519, 14.129], [4.878, 6.296, 14.838], [1.533, 7.045, 15.078], [4.268, 2.136, 12.853]]}, "structure_after_r2SCAN": {"cell_angstrom": [10.5, 10.5, 29.0], "elements": "Si O O O O O O Si O Si O O Si O Si Si O O O O O O O Si O Si Si Si O Si O O Si O Si O O O Si Si O O O O O O Si Si O O O O O O Si Si O O O O O Si Si O O O O Si O Si O Si O Hf Hf O Hf Hf Hf O O Hf Hf O O Hf Hf O Hf O O O O O O O Hf O Hf Hf O O O Hf O O O O O O Hf O O Hf O O O Hf O O O Hf O O O Hf O Hf O O O O O O O Hf Hf O Hf Hf O O O O O O O Mg Be Be O O Be Mg O Be O Be O Mg Mg O O Mg Be O Mg O", "tags": "000101010101000101100110101010011100000101101001111000110010110010111110122221212221221211212122211112212211221111111222222112211121212112212111111111111111111111111111", "positions_angstrom": [[4.192, 7.309, 6.613], [10.113, 2.678, 7.289], [5.676, 0.878, 5.491], [4.172, 4.811, 12.533], [7.445, 2.252, 6.996], [1.888, 3.528, 13.177], [2.158, 2.069, 6.767], [4.102, 7.849, 15.076], [2.629, 6.923, 6.385], [4.615, 0.888, 13.522], [1.363, 6.406, 8.714], [2.39, 5.93, 11.019], [7.486, 5.762, 8.947], [6.693, 7.176, 8.834], [5.198, 10.013, 6.31], [8.362, 0.296, 10.148], [8.448, 8.192, 6.746], [7.797, 5.306, 10.468], [10.376, 5.87, 10.745], [10.499, 6.681, 6.346], [5.989, 3.708, 5.623], [3.561, 3.492, 10.452], [1.158, 8.294, 10.527], [3.377, 1.341, 7.563], [9.058, 9.181, 13.525], [1.363, 6.176, 7.086], [6.549, 1.108, 15.951], [5.959, 2.256, 6.373], [2.946, 8.296, 14.002], [1.162, 3.162, 7.449], [6.44, 9.789, 7.331], [1.502, 5.276, 15.194], [1.178, 6.734, 10.275], [9.566, 0.112, 11.278], [8.837, 1.728, 7.594], [5.156, 6.067, 6.254], [8.263, 9.516, 9.149], [6.666, 4.734, 7.993], [5.213, 7.354, 9.451], [9.043, 5.476, 11.526], [4.788, 8.552, 5.707], [4.925, 10.213, 12.464], [4.834, 5.958, 10.197], [4.737, 2.256, 7.473], [6.932, 0.274, 10.917], [1.644, 3.34, 9.005], [6.424, 5.077, 6.399], [5.994, 9.548, 11.466], [5.826, 1.236, 14.506], [3.282, 0.407, 14.335], [7.628, 2.329, 16.177], [8.926, 6.031, 8.264], [8.643, 1.626, 9.201], [3.774, 10.405, 6.979], [3.726, 5.052, 10.994], [8.05, 7.952, 13.228], [4.245, 7.67, 8.211], [7.83, 5.786, 5.898], [5.177, 8.698, 10.365], [1.404, 4.589, 6.762], [8.806, 6.723, 12.553], [9.954, 10.376, 12.927], [8.938, 6.659, 6.753], [8.978, 0.225, 6.981], [1.026, 9.984, 12.856], [2.813, 1.052, 9.06], [9.23, 4.13, 12.424], [2.417, 2.392, 10.035], [1.446, 1.699, 11.111], [3.517, 3.551, 13.321], [6.9, 8.466, 12.234], [8.029, 9.513, 7.539], [4.218, 9.886, 19.597], [9.481, 1.902, 22.907], [4.234, 9.735, 21.806], [0.735, 8.296, 23.331], [5.982, 1.9, 22.908], [9.695, 1.993, 15.769], [9.481, 7.151, 22.906], [8.916, 5.432, 17.485], [2.483, 8.619, 21.514], [7.731, 9.738, 21.809], [2.483, 7.148, 22.903], [4.211, 4.766, 19.765], [0.729, 5.856, 23.273], [0.732, 4.485, 21.805], [9.3, 6.378, 19.196], [7.727, 5.858, 23.28], [2.577, 0.816, 19.251], [0.588, 9.972, 19.519], [7.733, 3.05, 23.333], [4.369, 1.883, 19.534], [5.983, 3.371, 21.518], [0.721, 7.224, 18.666], [7.734, 8.299, 23.334], [4.232, 8.296, 23.332], [7.731, 4.488, 21.808], [1.152, 2.366, 15.461], [7.15, 8.422, 16.449], [5.998, 0.747, 19.184], [5.063, 8.972, 15.755], [2.482, 3.368, 21.512], [4.23, 3.047, 23.332], [4.326, 8.648, 17.886], [7.728, 0.609, 23.282], [9.47, 0.649, 21.322], [2.814, 4.814, 17.667], [7.341, 7.462, 14.616], [0.735, 3.047, 23.331], [2.478, 0.644, 21.321], [2.368, 5.917, 19.164], [3.15, 7.398, 16.37], [10.471, 7.488, 15.96], [2.376, 0.899, 16.078], [1.254, 9.816, 15.46], [6.27, 9.358, 18.164], [5.903, 4.336, 17.805], [0.733, 9.735, 21.805], [9.481, 8.623, 21.518], [5.978, 0.648, 21.322], [0.729, 0.606, 23.275], [4.232, 4.486, 21.805], [2.479, 5.894, 21.32], [7.93, 10.068, 19.741], [5.484, 1.178, 17.162], [5.983, 7.148, 22.907], [5.976, 5.897, 21.32], [5.858, 5.942, 19.139], [0.82, 2.04, 19.562], [10.065, 0.376, 17.202], [4.233, 0.605, 23.277], [9.823, 2.904, 17.765], [5.983, 8.621, 21.518], [2.552, 9.889, 17.632], [9.47, 5.898, 21.321], [7.792, 3.696, 17.87], [9.629, 0.944, 19.185], [9.482, 3.372, 21.518], [2.482, 1.899, 22.905], [0.351, 8.896, 17.309], [4.232, 5.854, 23.276], [4.003, 7.19, 19.14], [7.774, 4.762, 19.647], [0.608, 4.712, 19.57], [5.914, 7.069, 17.39], [7.499, 10.294, 15.872], [9.742, 1.294, 13.688], [1.323, 10.134, 10.902], [0.424, 3.337, 18.836], [1.78, 3.779, 14.804], [2.709, 2.023, 17.644], [7.135, 4.876, 14.11], [8.448, 4.247, 13.892], [3.461, 5.33, 15.936], [9.462, 3.845, 15.026], [7.654, 8.755, 18.972], [7.66, 1.981, 18.997], [6.347, 6.046, 14.441], [3.549, 3.614, 14.946], [0.261, 2.773, 12.494], [4.122, 3.38, 18.266], [7.541, 7.301, 19.58], [8.785, 8.416, 17.769], [10.177, 5.476, 15.973], [2.08, 9.68, 14.05], [4.856, 6.462, 14.706], [1.539, 7.205, 14.933], [4.226, 2.218, 12.723]]}, "run_times": ["melt and quench of 2 cells with the learned potential PET-MAD, 64 runs (168 atoms): 2,767 to 6,503 s each on 4 vCPUs (AMD EPYC, Intel Xeon).", "r²SCAN relaxation, 128 runs (168 atoms): 121 to 727 s each on 16 vCPUs (AMD EPYC, Intel Xeon).", "HSE06 single point, 4 runs (168 atoms): 395 to 955 s each on 16 vCPUs (AMD EPYC, Intel Xeon)."]}